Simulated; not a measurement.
{"series": "Loss of vinyl from Ga(vinyl)Z2 as a radical, in the gas", "what_changes": "the ligand Z, which stays", "about": "These values are gathered from the members' own records, and the series may have further members that aren't given here. A pair of members is compared in the methods that have both. The methods disagree on it if two put it in opposite orders, each by more than any stated margin, and it's otherwise too close to tell if one is within that margin. Signs are counted likewise. A percentage is null where the mean size is within the margin. Agreement between methods doesn't show that they're right.", "quantities": [{"quantity": "the reaction's enthalpy at 298 K, in kJ/mol", "methods_and_checks": ["Single points, in Gaussian bases, on PBE0-D3(BJ) structures, with shared vibrational and spin–orbit terms. CCSD(T) is in a triple-zeta basis, with MP2's correction to quadruple zeta. A member may never have been made. The check that follows covers only the members that are marked as within it. On 36 measured main-group bond enthalpies (nearly all to H, halogens or alkyls, and none of them to Ga or In), ωB97M-V is off by a mean of 10 kJ/mol (3.1%), and passes the marks that were set beforehand."], "members": [{"member": "GaH2(vinyl) (Z = H)", "ωB97M-V": 353.5, "PBE0-D3(BJ)": 342.9, "r²SCAN-D4": 329.5, "ωB97M(2)": 360.9, "CCSD(T)": 358.6}, {"member": "GaMe2(vinyl) (Z = Me)", "ωB97M-V": 353.7, "PBE0-D3(BJ)": 341.9, "r²SCAN-D4": 327.4, "ωB97M(2)": 360.3, "CCSD(T)": 358.6}, {"member": "Ga(vinyl)3 (Z = vinyl, vinyl)", "ωB97M-V": 358.6, "PBE0-D3(BJ)": 345.5, "r²SCAN-D4": 331.1, "ωB97M(2)": 363.8, "CCSD(T)": 362.3}, {"member": "Ga(vinyl)Cl2 (Z = Cl)", "ωB97M-V": 346.3, "PBE0-D3(BJ)": 335.1, "r²SCAN-D4": 321.1, "ωB97M(2)": 354.3, "CCSD(T)": 353.5}], "agreement": {"margin": 4.0, "all methods": {"on_each_member's_sign": {"agree": 4, "disagree": 0}, "on_each_pair's_order": {"agree": 3, "disagree": 0, "too_close_to_tell": 3}}, "PBE0-D3(BJ) against ωB97M-V": {"on_each_member's_sign": {"agree": 4, "disagree": 0}, "on_each_pair's_order": {"agree": 3, "disagree": 0, "too_close_to_tell": 3}, "mean_difference": -11.7, "mean_absolute_difference_as_percent_of_the_mean_size": 3.3, "mean_absolute_difference_in_changes_between_members_as_percent_of_their_mean_size": 21.8}, "r²SCAN-D4 against ωB97M-V": {"on_each_member's_sign": {"agree": 4, "disagree": 0}, "on_each_pair's_order": {"agree": 3, "disagree": 0, "too_close_to_tell": 3}, "mean_difference": -25.8, "mean_absolute_difference_as_percent_of_the_mean_size": 7.3, "mean_absolute_difference_in_changes_between_members_as_percent_of_their_mean_size": 31.3}, "ωB97M(2) against ωB97M-V": {"on_each_member's_sign": {"agree": 4, "disagree": 0}, "on_each_pair's_order": {"agree": 3, "disagree": 0, "too_close_to_tell": 3}, "mean_difference": 6.8, "mean_absolute_difference_as_percent_of_the_mean_size": 1.9, "mean_absolute_difference_in_changes_between_members_as_percent_of_their_mean_size": 24.8}, "CCSD(T) against ωB97M-V": {"on_each_member's_sign": {"agree": 4, "disagree": 0}, "on_each_pair's_order": {"agree": 3, "disagree": 0, "too_close_to_tell": 3}, "mean_difference": 5.23, "mean_absolute_difference_as_percent_of_the_mean_size": 1.5, "mean_absolute_difference_in_changes_between_members_as_percent_of_their_mean_size": 28.8}}}, {"quantity": "the length of the bond that breaks, in Å", "methods_and_checks": ["Relaxed in PBE0-D3(BJ), in the DFT code. On 33 measured gas-phase bond lengths, PBE0-D3(BJ) is off by a mean of 0.009 Å (0.5%), and passes the marks that were set beforehand."], "members": [{"member": "GaH2(vinyl) (Z = H)", "PBE0-D3(BJ)": 1.938}, {"member": "GaMe2(vinyl) (Z = Me)", "PBE0-D3(BJ)": 1.95}, {"member": "Ga(vinyl)3 (Z = vinyl, vinyl)", "PBE0-D3(BJ)": 1.943}, {"member": "Ga(vinyl)Cl2 (Z = Cl)", "PBE0-D3(BJ)": 1.915}]}]}